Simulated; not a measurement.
{"formula": "Na6BiF12", "space_group": "P-1", "property": "band gap", "method": {"name": "HSE06, without phonons or spin–orbit coupling, but for the values that name the coupling", "program": "dft", "known_error": "We have no test on such magnets, and in our tests on 44 magnetic insulators of 3d metals HSE06 missed the measured gap by 0.7 eV on average."}, "notes": ["The least direct gap is taken within one spin.", "That is with the moments along c, and is only an estimate, since a magnet's band edges may be other states in the two methods.", "Coordinates of k are in the reciprocal axes of the conventional cell.", "The remaining notes are on the crystal's structure and ground state.", "r²SCAN can choose the wrong magnetic order, or give one to a crystal that really has none."], "values": {"band_gap_eV": 2.8, "gap_type": "indirect, but nearly direct", "valence_top_at": "zone-boundary point k = (0.5, 0, 0.5)", "conduction_bottom_at": "zone-boundary point k = (0, 0, 0.5)", "least_direct_gap_eV": 2.82, "least_direct_gap_at": "zone-boundary point k = (0, 0, 0.5)", "band_gap_with_spin_orbit_eV": 2.8, "sizes_of_the_largest_moments_within_atomic_spheres_μB": {"F": 0.48}}, "structure": {"cell": {"a": 6.238, "b": 6.371, "c": 7.016, "alpha": 72.4, "beta": 83.79, "gamma": 89.04}, "sites": [["Na", "2i", 0.1084, 0.3615, 0.3831], ["Na", "2i", 0.3528, 0.6293, 0.8422], ["Na", "2i", 0.4549, 0.746, 0.3556], ["Bi", "1a", 0, 0, 0], ["F", "2i", 0.024, 0.2837, 0.0661], ["F", "2i", 0.0694, 0.8616, 0.2842], ["F", "2i", 0.2357, 0.5113, 0.6054], ["F", "2i", 0.3127, 0.0127, 0.8955], ["F", "2i", 0.3541, 0.56, 0.1632], ["F", "2i", 0.4154, 0.1141, 0.4081]], "relaxed_in": "r²SCAN", "starting_structure": "a calculated one from the Alexandria database"}, "ground_state": {"method": "r²SCAN", "program": "dft", "energy_above_hull_meV_per_atom": 80, "band_gap_eV": 1.2, "band_gap_with_spin_orbit_eV": 1.2, "magnetic_order": "ferromagnetic"}, "notes_on_the_results": {"notes": ["Both edges belong to the minority spin.", "Spin–orbit coupling doesn't change the gap in r²SCAN on this structure, and so is taken not to change HSE06's.", "The remaining notes are on the crystal's structure and ground state.", "The crystal's relaxation began in space group R-3 with 19 atoms in the primitive cell, and didn't keep that symmetry."]}, "run_times": {"this_property": ["HSE06 single point with band energies (19 atoms, 36 k-points, bands at 8 k-points, spin-polarised): 48 s on 16 vCPUs (Intel Xeon)."]}}